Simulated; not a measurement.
{"formula": "C6H11N3O3", "space_group": "P2_1", "property": "electric field gradients and quadrupole couplings", "method": {"name": "r²SCAN+rVV10", "program": "dft", "known_error": "In our tests on 74 crystals, 83 quadrupole couplings of various elements lay typically 10% from the measured ones, and within 25% four times in five, though small ones can be far off."}, "notes": ["The gradients are for atoms at rest. Vzz is the tensor's principal value of largest size. A coupling is the size of eQVzz/h, for the isotope's tabulated quadrupole moment Q (Stone, IAEA, INDC(NDS)-0833, 2021). A site's number counts its element's sites in the structure's order.", "Our tests had no ²H, and no ¹⁴N in a molecule. Where water or a CH₃, NH₃ or NH₄ group turns, a measured coupling is an average, and can be far smaller.", "The remaining notes are on the crystal's structure and ground state.", "In a crystal of molecules, the gap in r²SCAN+rVV10 was typically 35 to 45% narrower than by G₀W₀ in our tests."], "structure": {"cell": {"a": 4.702, "b": 10.536, "c": 8.358, "beta": 99.34}, "sites": [["C", "2a", 0.0184, 0, 0.3872], ["C", "2a", 0.1157, 0.009, 0.2222], ["C", "2a", 0.2446, 0.0986, 0.7468], ["C", "2a", 0.3353, 0.8485, 0.5485], ["C", "2a", 0.3758, 0.2079, 0.8465], ["C", "2a", 0.4477, 0.3238, 0.303], ["H", "2a", 0.0475, 0.5303, 1.0178], ["H", "2a", 0.0738, 0.5908, 0.5841], ["H", "2a", 0.15, 0.4282, 0.617], ["H", "2a", 0.3044, 0.5173, 0.8846], ["H", "2a", 0.2465, 0.3747, 0.3068], ["H", "2a", 0.21, 0.2803, 0.8463], ["H", "2a", 0.4117, 0.2221, 0.2921], ["H", "2a", 0.4386, 0.7486, 0.1975], ["H", "2a", 0.4367, 0.1757, 0.9715], ["H", "2a", 0.4674, 0.6212, 0.4161], ["H", "2a", 0.5296, 0.358, 0.1956], ["O", "2a", 0.0386, 0.0375, 0.78], ["O", "2a", 0.2258, 0.7634, 0.4566], ["O", "2a", 0.3748, 0.0088, 0.2114], ["N", "2a", 0.0961, 0.5202, 0.9034], ["N", "2a", 0.2542, 0.9708, 0.5159], ["N", "2a", 0.3696, 0.0679, 0.6169]], "relaxed_in": "r²SCAN+rVV10", "starting_structure": "a measured one from the Crystallography Open Database"}, "values": {"sites": {"C1": {"Vzz_1e21_V_per_m2": 3.14, "asymmetry": 0.4}, "C2": {"Vzz_1e21_V_per_m2": 3.83, "asymmetry": 0.28}, "C3": {"Vzz_1e21_V_per_m2": 3.96, "asymmetry": 0.55}, "C4": {"Vzz_1e21_V_per_m2": 3.76, "asymmetry": 0.6}, "C5": {"Vzz_1e21_V_per_m2": 1.02, "asymmetry": 0.4}, "C6": {"Vzz_1e21_V_per_m2": 1.19, "asymmetry": 0.68}, "H1": {"Vzz_1e21_V_per_m2": 2.92, "asymmetry": 0.17, "isotope": "2H", "quadrupole_coupling_size_MHz": 0.202, "highest_NQR_line_MHz": 0.16}, "H2": {"Vzz_1e21_V_per_m2": 2.57, "asymmetry": 0.08, "isotope": "2H", "quadrupole_coupling_size_MHz": 0.178, "highest_NQR_line_MHz": 0.137}, "H3": {"Vzz_1e21_V_per_m2": 2.7, "asymmetry": 0.09, "isotope": "2H", "quadrupole_coupling_size_MHz": 0.187, "highest_NQR_line_MHz": 0.144}, "H4": {"Vzz_1e21_V_per_m2": 3.14, "asymmetry": 0.18, "isotope": "2H", "quadrupole_coupling_size_MHz": 0.217, "highest_NQR_line_MHz": 0.172}, "H5": {"Vzz_1e21_V_per_m2": 2.67, "asymmetry": 0.04, "isotope": "2H", "quadrupole_coupling_size_MHz": 0.184, "highest_NQR_line_MHz": 0.14}, "H6": {"Vzz_1e21_V_per_m2": 2.8, "asymmetry": 0.02, "isotope": "2H", "quadrupole_coupling_size_MHz": 0.194, "highest_NQR_line_MHz": 0.146}, "H7": {"Vzz_1e21_V_per_m2": 2.78, "asymmetry": 0.04, "isotope": "2H", "quadrupole_coupling_size_MHz": 0.192, "highest_NQR_line_MHz": 0.146}, "H8": {"Vzz_1e21_V_per_m2": 2.76, "asymmetry": 0.05, "isotope": "2H", "quadrupole_coupling_size_MHz": 0.191, "highest_NQR_line_MHz": 0.145}, "H9": {"Vzz_1e21_V_per_m2": 2.78, "asymmetry": 0.03, "isotope": "2H", "quadrupole_coupling_size_MHz": 0.192, "highest_NQR_line_MHz": 0.146}, "H10": {"Vzz_1e21_V_per_m2": 3.0, "asymmetry": 0.25, "isotope": "2H", "quadrupole_coupling_size_MHz": 0.208, "highest_NQR_line_MHz": 0.168}, "H11": {"Vzz_1e21_V_per_m2": 2.78, "asymmetry": 0.04, "isotope": "2H", "quadrupole_coupling_size_MHz": 0.192, "highest_NQR_line_MHz": 0.146}, "O1": {"Vzz_1e21_V_per_m2": -14.0, "asymmetry": 0.34, "isotope": "17O", "quadrupole_coupling_size_MHz": 8.64, "highest_NQR_line_MHz": 2.54}, "O2": {"Vzz_1e21_V_per_m2": -14.5, "asymmetry": 0.31, "isotope": "17O", "quadrupole_coupling_size_MHz": 8.96, "highest_NQR_line_MHz": 2.64}, "O3": {"Vzz_1e21_V_per_m2": -14.1, "asymmetry": 0.42, "isotope": "17O", "quadrupole_coupling_size_MHz": 8.71, "highest_NQR_line_MHz": 2.53}, "N1": {"Vzz_1e21_V_per_m2": -5.72, "asymmetry": 0.39, "Vzz_axis": "at 90° to the line to its nearest atom, an H", "isotope": "14N", "quadrupole_coupling_size_MHz": 2.83, "highest_NQR_line_MHz": 2.4}, "N2": {"Vzz_1e21_V_per_m2": -12.3, "asymmetry": 0.49, "Vzz_axis": "at 87° to its shortest bond (to C)", "isotope": "14N", "quadrupole_coupling_size_MHz": 6.08, "highest_NQR_line_MHz": 5.31}, "N3": {"Vzz_1e21_V_per_m2": -11.0, "asymmetry": 0.74, "Vzz_axis": "at 88° to the line to its nearest atom, an H", "isotope": "14N", "quadrupole_coupling_size_MHz": 5.44, "highest_NQR_line_MHz": 5.09}}}, "ground_state": {"method": "r²SCAN+rVV10", "program": "dft", "energy_above_hull_meV_per_atom": 164, "magnetic_order": "none"}, "notes_on_the_results": {"notes": ["By Löwdin's projections, N1's p orbital along the axis of Vzz holds 1.62 electrons, and the two across it 1.31 each on average; N2's p orbital along the axis of Vzz holds 1.63 electrons, and the two across it 1.11 each on average; N3's p orbital along the axis of Vzz holds 1.66 electrons, and the two across it 1.17 each on average. These counts move charge from anions to cations, so they compare only between sites with like neighbours, and to about 0.03 electron. In our tests such counts followed large changes of a gradient, but not always those of about 10%.", "The remaining notes are on the crystal's structure and ground state.", "Its volume ends 6% smaller than in the measured structure from which it began. The calculation leaves out thermal and zero-point expansion."]}, "run_times": {"this_property": ["r²SCAN+rVV10 single point with electric field gradients (46 atoms, 108 k-points): 17 s on 16 vCPUs (AMD EPYC).", "r²SCAN+rVV10 single point (46 atoms, 108 k-points): 30 s on 16 vCPUs (AMD EPYC).", "Together these used 13 vCPU-minutes."]}}